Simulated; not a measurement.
{"formula": "BiCdS2Cl", "space_group": "Pnma", "property": "elastic stiffness", "method": {"name": "r²SCAN, from the stresses under strains of about 1% with the atoms relaxed, at 0 K", "program": "dft", "known_error": "In our tests of r²SCAN on semiconductors and insulators without moments, the bulk modulus was typically 6% from the measured one (167 crystals), and the shear modulus 4%, mostly too high (57)."}, "notes": ["The constants are the independent ones, in Voigt's notation, with x along a and y in the plane of a and b.", "The first three moduli are a polycrystal's, as Hill's means of Reuss's and Voigt's bounds, and they give the sound speeds and the Debye temperature. The hydrostatic bulk modulus is a single crystal's, in the limit of zero pressure. The minimum conductivity is Cahill's estimate of what vibrations alone would carry in the same solid fully disordered, at high temperature, and isn't the crystal's.", "An elastically stable crystal can still have unstable vibrations.", "The values leave out spin–orbit coupling.", "The remaining notes are on the crystal's structure and ground state.", "Without spin–orbit coupling, the gap in r²SCAN of a compound of Pb, Bi or Po can be far wider than the real one, as it is in PbTe and Bi₂Te₃.", "With spin–orbit coupling a gap in r²SCAN is usually too narrow, so it needn't be nearer the real one than the gap without."], "structure": {"cell": {"a": 9.566, "b": 3.991, "c": 12.67}, "sites": [["Bi", "4c", 0.1952, 0.25, 0.0278], ["Cd", "4c", 0.4984, 0.25, 0.7624], ["S", "4c", 0.2538, 0.25, 0.6685], ["S", "4c", 0.447, 0.25, 0.3886], ["Cl", "4c", 0.0701, 0.25, 0.3923]], "relaxed_in": "r²SCAN", "starting_structure": "a measured one from the Crystallography Open Database"}, "values": {"bulk_modulus_GPa": 41.7, "shear_modulus_GPa": 19.5, "young_modulus_GPa": 50.6, "poisson_ratio": 0.3, "elastically_stable": true, "elastic_constants_GPa": {"C11": 59.7, "C12": 33.2, "C13": 31.1, "C22": 85.6, "C23": 26.3, "C33": 54.7, "C44": 25.8, "C55": 20.8, "C66": 17.6}, "density_g_per_cm3": 5.78, "hydrostatic_bulk_modulus_GPa": 41.0, "bulk_modulus_bounds_GPa": [41.0, 42.4], "shear_modulus_bounds_GPa": [18.9, 20.1], "universal_anisotropy_index": 0.37, "bulk_over_shear_modulus": 2.14, "young_moduli_along_x_y_z_GPa": [37.5, 65.0, 37.3], "linear_compressibilities_along_x_y_z_per_TPa": [8.05, 5.1, 11.3], "longitudinal_sound_speed_km_per_s": 3.42, "transverse_sound_speed_km_per_s": 1.84, "mean_sound_speed_km_per_s": 2.05, "debye_temperature_K": 211, "minimum_lattice_thermal_conductivity_W_per_m_K": 0.47}, "ground_state": {"method": "r²SCAN", "program": "dft", "energy_above_hull_meV_per_atom": 0, "magnetic_order": "none"}, "run_times": {"this_property": ["r²SCAN relaxation in a fixed cell for the elastic constants, 7 runs (20 atoms, 48 k-points): from 16 s (5 steps) to 29 s (6 steps) on 16 vCPUs (AMD EPYC), summing to 3.0 min."]}}